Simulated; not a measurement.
{"material": "amorphous Ta₀.₇Al₀.₃O₂.₂ on Si", "family": "amorphous insulators on silicon, germanium and other cubic channels", "design": {"channel": "Si", "host": "Ta", "guest": "Al", "share": 0.3, "nitrogen": 0}, "what": "one periodic stack of amorphous Ta₀.₇Al₀.₃O₂.₂ and Si(001), with two interfaces", "formula": "Al11Ta25O95Si88", "method": "A stack is periodic, with two abrupt interfaces on Si(001), and has no native oxide, interlayer, hydrogen or fixed charge. The insulator has just enough extra anions to take the electrons of the faces' cut bonds. The insulator was melted and quenched between the faces by the learned potential PET-MAD, with every mass set to 25 u, under restraints that keep the channel whole, its back bonds free of anions, the anions apart and the film unpolarised. Then r²SCAN relaxed it for up to about eight steps at one k-point, with the channel's inner planes held, and lined up the two sides by the potentials at their atoms. The insulator's edges are medians over 6 cells of the glass alone, which PET-MAD quenched and r²SCAN relaxed. They are from PBE0 with 1/ε∞ of exact exchange, in one snapshot of PET-MAD's zero-point and 300 K vibrations. The channel's edges are HSE06's at r²SCAN's lattice, with the valence edge raised as spin–orbit coupling raises r²SCAN's. The code is our DFT code, but for the channel's lattice and spin–orbit shift and the glass's ε∞, which are VASP's.", "check_against_measurements": {"summary": "This method failed its check, against internal photoemission from one group on 12 channels and photoemission from seven groups on silicon. Between channels, a change in the insulator's conduction edge over the channel's valence edge was 0.68 eV off (root mean square), where 0.5 was allowed and predicting no change gives 0.70. A change of insulator was 0.69 eV off for electrons, against 0.64, and 0.87 for holes, against 0.92. Without silica, both were about twice as far off as predicting no change. Against internal photoemission, the conduction edges of insulators other than silica lay 0.5 eV too low on silicon, on average, and 0.5 eV too high on germanium. Barriers for holes were 0.7 eV too high on average, and Al₂O₃'s and HfO₂'s on silicon 0.9 to 2.3 eV too high. Nine of the alloy channels weren't compared, SiGe among them. The channel's gap, which the barrier for electrons subtracts, is unchecked, as are the density, the permittivity and the bonds.", "properties": {}}, "caveats": ["The potential feels no long-range field, and it sets where the ions near the interface end up, and so the interface's dipole. Melting eight pairs again in r²SCAN moved their mean barriers by up to 0.7 eV, and the standard errors leave that out.", "A stack has a gap if r²SCAN gives it over 0.3 eV at its one k-point. The others are averaged in, and the mean is unsound if they are the majority.", "By our own rule, a cell is partly crystallised if its cations' strongest Bragg peak is over half a perfect crystal's. Glassy ones have 0.15 to 0.4 of it, and some lie between.", "The hybrid's gaps of these glasses can miss those of real films by about 2 eV either way. Silica's is 9.9 eV against a measured 8.9 (Afanas'ev and Stesmans, 2000)."], "against_photoemission": "This very pair wasn't compared. In the check's Ta₂O₅ on Si, the barrier for holes is 0.53 eV above one group's measured value. This design may miss by another amount.", "this_stack": {"electron_barrier_ev": 0.592, "hole_barrier_ev": 4.377, "r2scan_gap_at_one_k_point_ev": 0.691}, "mean_of_all_stacks": {"electron_barrier_ev": 0.531, "hole_barrier_ev": 4.439, "percent_with_a_gap": 70.0}, "partly_crystallised": false, "strongest_bragg_peak_of_the_cations": 0.179, "mean_atom_of_the_channel_faces": {"bonds_to_insulator_anions": 2.062, "bonds_to_insulator_cations": 0.0, "bonds_along_the_face": 0.0, "share_with_under_four_bonds": 0.0}, "largest_force_left_ev_angstrom": 0.093, "quench_ps": 14.1, "structure_from_learned_potential": {"lattice_angstrom": [[10.88, 0.0, 0.0], [0.0, 10.88, 0.0], [0.0, 0.0, 31.797]], "sites_fractional": [["Si", 0.0186, 0.0375, 0.4287], ["Si", 0.23, 0.2398, 0.4241], ["Si", 0.9731, 0.4861, 0.4305], ["Si", 0.2664, 0.7651, 0.4356], ["Si", 0.4821, 0.968, 0.4265], ["Si", 0.7754, 0.2682, 0.4267], ["Si", 0.522, 0.5316, 0.423], ["Si", 0.7453, 0.7193, 0.4311], ["Si", 0.1225, 0.3858, 0.3857], ["Si", 0.374, 0.1189, 0.3857], ["Si", 0.1223, 0.8732, 0.3906], ["Si", 0.375, 0.6384, 0.3825], ["Si", 0.6243, 0.3726, 0.3865], ["Si", 0.8798, 0.1318, 0.3823], ["Si", 0.6384, 0.8719, 0.388], ["Si", 0.875, 0.62, 0.3832], ["Si", 0.0048, 0.257, 0.3412], ["Si", 0.2452, 0.9959, 0.3435], ["Si", 0.0013, 0.7516, 0.3439], ["Si", 0.253, 0.5044, 0.3427], ["Si", 0.4987, 0.2476, 0.3435], ["Si", 0.7524, 0.0009, 0.3431], ["Si", 0.508, 0.7559, 0.3419], ["Si", 0.7476, 0.4969, 0.3417], ["Si", 0.125, 0.125, 0.2994], ["Si", 0.375, 0.375, 0.2994], ["Si", 0.125, 0.625, 0.2994], ["Si", 0.375, 0.875, 0.2994], ["Si", 0.625, 0.125, 0.2994], ["Si", 0.875, 0.375, 0.2994], ["Si", 0.625, 0.625, 0.2994], ["Si", 0.875, 0.875, 0.2994], ["Si", 0.0, 0.0, 0.2566], ["Si", 0.25, 0.25, 0.2566], ["Si", 0.0, 0.5, 0.2566], ["Si", 0.25, 0.75, 0.2566], ["Si", 0.5, 0.0, 0.2566], ["Si", 0.75, 0.25, 0.2566], ["Si", 0.5, 0.5, 0.2566], ["Si", 0.75, 0.75, 0.2566], ["Si", 0.125, 0.375, 0.2138], ["Si", 0.375, 0.125, 0.2138], ["Si", 0.125, 0.875, 0.2138], ["Si", 0.375, 0.625, 0.2138], ["Si", 0.625, 0.375, 0.2138], ["Si", 0.875, 0.125, 0.2138], ["Si", 0.625, 0.875, 0.2138], ["Si", 0.875, 0.625, 0.2138], ["Si", 0.0, 0.25, 0.1711], ["Si", 0.25, 0.0, 0.1711], ["Si", 0.0, 0.75, 0.1711], ["Si", 0.25, 0.5, 0.1711], ["Si", 0.5, 0.25, 0.1711], ["Si", 0.75, 0.0, 0.1711], ["Si", 0.5, 0.75, 0.1711], ["Si", 0.75, 0.5, 0.1711], ["Si", 0.125, 0.125, 0.1283], ["Si", 0.375, 0.375, 0.1283], ["Si", 0.125, 0.625, 0.1283], ["Si", 0.375, 0.875, 0.1283], ["Si", 0.625, 0.125, 0.1283], ["Si", 0.875, 0.375, 0.1283], ["Si", 0.625, 0.625, 0.1283], ["Si", 0.875, 0.875, 0.1283], ["Si", 0.0013, 0.0003, 0.0845], ["Si", 0.2502, 0.2493, 0.0845], ["Si", 0.9993, 0.4986, 0.0876], ["Si", 0.2483, 0.7541, 0.0842], ["Si", 0.5017, 0.998, 0.0855], ["Si", 0.7435, 0.2571, 0.0869], ["Si", 0.4964, 0.504, 0.0833], ["Si", 0.7476, 0.7532, 0.0849], ["Si", 0.1235, 0.379, 0.0438], ["Si", 0.3724, 0.1173, 0.0428], ["Si", 0.1236, 0.8784, 0.039], ["Si", 0.3736, 0.633, 0.0394], ["Si", 0.6208, 0.3766, 0.0409], ["Si", 0.8749, 0.1359, 0.047], ["Si", 0.6322, 0.8829, 0.0399], ["Si", 0.8745, 0.623, 0.0461], ["Si", 0.9741, 0.2773, 0.0031], ["Si", 0.2686, 0.9836, 0.9941], ["Si", 0.0097, 0.7271, 0.0021], ["Si", 0.2176, 0.5271, 0.0011], ["Si", 0.5181, 0.2198, 0.0024], ["Si", 0.7428, 0.0382, 0.0006], ["Si", 0.482, 0.784, 0.9986], ["Si", 0.7717, 0.4848, 0.0018], ["O", 0.0405, 0.5503, 0.6836], ["O", 0.8255, 0.0195, 0.9559], ["Al", 0.8388, 0.0885, 0.7981], ["O", 0.8773, 0.3847, 0.9895], ["Ta", 0.2591, 0.9316, 0.5254], ["Ta", 0.679, 0.9544, 0.854], ["O", 0.7989, 0.8652, 0.8189], ["O", 0.443, 0.2534, 0.9612], ["O", 0.1372, 0.8116, 0.7143], ["O", 0.3805, 0.8891, 0.5676], ["Ta", 0.8592, 0.1013, 0.52], ["Ta", 0.2893, 0.7009, 0.8703], ["O", 0.497, 0.2385, 0.5194], ["Ta", 0.9138, 0.137, 0.9109], ["O", 0.4835, 0.5054, 0.967], ["O", 0.7267, 0.3783, 0.8402], ["Ta", 0.4868, 0.3331, 0.7115], ["O", 0.9303, 0.7685, 0.9618], ["O", 0.9981, 0.9621, 0.9062], ["Ta", 0.8888, 0.3721, 0.749], ["O", 0.5191, 0.5457, 0.8073], ["O", 0.0053, 0.5553, 0.474], ["Ta", 0.309, 0.4994, 0.4943], ["O", 0.2571, 0.4479, 0.8262], ["O", 0.2532, 0.4513, 0.9605], ["O", 0.2626, 0.5978, 0.7107], ["O", 0.2073, 0.0658, 0.7314], ["O", 0.8147, 0.7333, 0.4754], ["O", 0.4726, 0.7468, 0.7361], ["Ta", 0.3393, 0.4733, 0.5938], ["Al", 0.5997, 0.1392, 0.498], ["O", 0.2168, 0.0301, 0.9482], ["O", 0.3383, 0.588, 0.544], ["O", 0.1972, 0.4479, 0.623], ["O", 0.6973, 0.069, 0.5351], ["O", 0.6665, 0.6086, 0.8722], ["O", 0.0485, 0.3852, 0.8576], ["O", 0.5537, 0.8524, 0.8296], ["Al", 0.4127, 0.4172, 0.8083], ["O", 0.0271, 0.4598, 0.7669], ["O", 0.9506, 0.3937, 0.6057], ["O", 0.403, 0.5981, 0.6291], ["Al", 0.8965, 0.6294, 0.5088], ["O", 0.9247, 0.715, 0.7432], ["Ta", 0.1978, 0.2886, 0.8582], ["O", 0.5649, 0.8731, 0.6359], ["O", 0.9193, 0.0102, 0.5655], ["O", 0.313, 0.3392, 0.8948], ["O", 0.1161, 0.631, 0.9865], ["O", 0.4778, 0.0986, 0.6111], ["O", 0.8239, 0.5153, 0.5358], ["O", 0.2688, 0.8534, 0.8944], ["O", 0.3748, 0.2329, 0.6839], ["O", 0.6295, 0.6248, 0.4381], ["O", 0.3879, 0.3779, 0.7566], ["Ta", 0.5113, 0.7189, 0.7925], ["Ta", 0.8165, 0.8347, 0.7609], ["Al", 0.541, 0.1573, 0.7903], ["O", 0.6751, 0.0685, 0.7991], ["O", 0.7151, 0.3086, 0.5827], ["O", 0.9964, 0.206, 0.9584], ["Ta", 0.0913, 0.6544, 0.7296], ["O", 0.7328, 0.1937, 0.4694], ["Al", 0.1925, 0.8716, 0.668], ["O", 0.5494, 0.399, 0.9037], ["O", 0.1209, 0.2472, 0.667], ["O", 0.1923, 0.2278, 0.7995], ["O", 0.1288, 0.1369, 0.4396], ["O", 0.8431, 0.079, 0.8544], ["O", 0.412, 0.0605, 0.7882], ["Ta", 0.7148, 0.933, 0.6548], ["O", 0.7033, 0.0946, 0.6407], ["O", 0.835, 0.8534, 0.6245], ["Ta", 0.5976, 0.2445, 0.6163], ["O", 0.0857, 0.825, 0.6309], ["O", 0.3911, 0.8541, 0.44], ["O", 0.2824, 0.3159, 0.4666], ["O", 0.5229, 0.028, 0.4702], ["Al", 0.2364, 0.1512, 0.6849], ["O", 0.7279, 0.5464, 0.9573], ["Ta", 0.2419, 0.0678, 0.7894], ["O", 0.6296, 0.1275, 0.987], ["Ta", 0.5796, 0.5873, 0.9286], ["O", 0.5531, 0.741, 0.9552], ["O", 0.9055, 0.3467, 0.6917], ["O", 0.7802, 0.2478, 0.9101], ["O", 0.5977, 0.0999, 0.8771], ["O", 0.4137, 0.6177, 0.8955], ["O", 0.742, 0.8685, 0.8996], ["Al", 0.3904, 0.3904, 0.9406], ["O", 0.4609, 0.4895, 0.4693], ["O", 0.2086, 0.8328, 0.4818], ["O", 0.505, 0.2833, 0.8264], ["O", 0.3472, 0.7263, 0.816], ["O", 0.9446, 0.0238, 0.4739], ["O", 0.1297, 0.9269, 0.5595], ["Ta", 0.6322, 0.2769, 0.8762], ["O", 0.2749, 0.0956, 0.5142], ["Ta", 0.0721, 0.5309, 0.8258], ["Ta", 0.0416, 0.3953, 0.6535], ["O", 0.7553, 0.4665, 0.7638], ["O", 0.2829, 0.3704, 0.5412], ["O", 0.583, 0.2285, 0.7433], ["O", 0.6886, 0.6945, 0.7824], ["O", 0.8766, 0.3723, 0.4402], ["O", 0.6189, 0.3194, 0.6664], ["O", 0.1364, 0.6528, 0.7864], ["O", 0.0699, 0.1675, 0.8822], ["O", 0.8992, 0.9838, 0.76], ["Ta", 0.406, 0.6464, 0.6883], ["O", 0.1547, 0.9604, 0.8258], ["O", 0.3464, 0.8135, 0.6613], ["O", 0.9004, 0.5786, 0.8289], ["O", 0.7176, 0.8817, 0.7116], ["O", 0.2828, 0.1189, 0.8644], ["O", 0.9098, 0.2566, 0.5321], ["Ta", 0.1746, 0.0056, 0.8893], ["O", 0.3771, 0.8828, 0.9837], ["O", 0.8867, 0.2289, 0.7789], ["O", 0.1323, 0.6306, 0.8717], ["O", 0.507, 0.5132, 0.6997], ["O", 0.248, 0.6226, 0.4601], ["O", 0.457, 0.3522, 0.6033], ["Al", 0.3427, 0.2401, 0.514], ["Ta", 0.98, 0.8562, 0.586], ["Ta", 0.4092, 0.9485, 0.6217], ["O", 0.2574, 0.0181, 0.6494], ["Al", 0.8489, 0.3831, 0.562], ["O", 0.9608, 0.7311, 0.5488], ["Ta", 0.7313, 0.5457, 0.8219], ["Al", 0.8749, 0.8788, 0.93]]}, "structure_after_r2scan": {"lattice_angstrom": [[10.88, 0.0, 0.0], [0.0, 10.88, 0.0], [0.0, 0.0, 31.797]], "sites_fractional": [["Si", 0.0155, 0.0344, 0.4257], ["Si", 0.2276, 0.2321, 0.4218], ["Si", 0.9742, 0.48, 0.4288], ["Si", 0.2566, 0.7599, 0.4349], ["Si", 0.4767, 0.9638, 0.4285], ["Si", 0.7746, 0.2667, 0.426], ["Si", 0.5219, 0.5296, 0.4235], ["Si", 0.7436, 0.7147, 0.4307], ["Si", 0.1241, 0.383, 0.3848], ["Si", 0.373, 0.1127, 0.3857], ["Si", 0.1193, 0.8705, 0.3897], ["Si", 0.3767, 0.6405, 0.3841], ["Si", 0.6214, 0.3704, 0.387], ["Si", 0.8761, 0.1304, 0.3812], ["Si", 0.6331, 0.8677, 0.3895], ["Si", 0.8737, 0.6168, 0.3832], ["Si", 0.0034, 0.2555, 0.3406], ["Si", 0.2434, 0.993, 0.3429], ["Si", 0.9986, 0.7489, 0.3432], ["Si", 0.254, 0.506, 0.3429], ["Si", 0.4971, 0.2451, 0.3435], ["Si", 0.7478, 0.998, 0.3432], ["Si", 0.5074, 0.7547, 0.3416], ["Si", 0.7457, 0.4949, 0.3416], ["Si", 0.125, 0.125, 0.2994], ["Si", 0.375, 0.375, 0.2994], ["Si", 0.125, 0.625, 0.2994], ["Si", 0.375, 0.875, 0.2994], ["Si", 0.625, 0.125, 0.2994], ["Si", 0.875, 0.375, 0.2994], ["Si", 0.625, 0.625, 0.2994], ["Si", 0.875, 0.875, 0.2994], ["Si", 0.0, 0.0, 0.2566], ["Si", 0.25, 0.25, 0.2566], ["Si", 0.0, 0.5, 0.2566], ["Si", 0.25, 0.75, 0.2566], ["Si", 0.5, 0.0, 0.2566], ["Si", 0.75, 0.25, 0.2566], ["Si", 0.5, 0.5, 0.2566], ["Si", 0.75, 0.75, 0.2566], ["Si", 0.125, 0.375, 0.2138], ["Si", 0.375, 0.125, 0.2138], ["Si", 0.125, 0.875, 0.2138], ["Si", 0.375, 0.625, 0.2138], ["Si", 0.625, 0.375, 0.2138], ["Si", 0.875, 0.125, 0.2138], ["Si", 0.625, 0.875, 0.2138], ["Si", 0.875, 0.625, 0.2138], ["Si", 0.0, 0.25, 0.1711], ["Si", 0.25, 0.0, 0.1711], ["Si", 0.0, 0.75, 0.1711], ["Si", 0.25, 0.5, 0.1711], ["Si", 0.5, 0.25, 0.1711], ["Si", 0.75, 0.0, 0.1711], ["Si", 0.5, 0.75, 0.1711], ["Si", 0.75, 0.5, 0.1711], ["Si", 0.125, 0.125, 0.1283], ["Si", 0.375, 0.375, 0.1283], ["Si", 0.125, 0.625, 0.1283], ["Si", 0.375, 0.875, 0.1283], ["Si", 0.625, 0.125, 0.1283], ["Si", 0.875, 0.375, 0.1283], ["Si", 0.625, 0.625, 0.1283], ["Si", 0.875, 0.875, 0.1283], ["Si", 0.003, 0.9989, 0.0848], ["Si", 0.2518, 0.2477, 0.0846], ["Si", 0.0001, 0.4973, 0.0876], ["Si", 0.2504, 0.7525, 0.0841], ["Si", 0.5032, 0.9967, 0.0852], ["Si", 0.7451, 0.2555, 0.0866], ["Si", 0.4977, 0.5024, 0.0835], ["Si", 0.7492, 0.752, 0.0851], ["Si", 0.1255, 0.377, 0.0439], ["Si", 0.3749, 0.117, 0.0424], ["Si", 0.1251, 0.8773, 0.039], ["Si", 0.3758, 0.6301, 0.0393], ["Si", 0.6218, 0.3754, 0.0406], ["Si", 0.8773, 0.1331, 0.0467], ["Si", 0.6354, 0.8809, 0.0393], ["Si", 0.8757, 0.6226, 0.046], ["Si", 0.9753, 0.2765, 0.0038], ["Si", 0.2738, 0.979, 0.9952], ["Si", 0.0125, 0.7252, 0.0025], ["Si", 0.2192, 0.5251, 0.0016], ["Si", 0.5216, 0.2181, 0.002], ["Si", 0.7456, 0.0375, 0.0], ["Si", 0.4859, 0.78, 0.9987], ["Si", 0.7745, 0.483, 0.0025], ["O", 0.0492, 0.5336, 0.6814], ["O", 0.8292, 0.0181, 0.9545], ["Al", 0.8558, 0.0801, 0.7969], ["O", 0.8782, 0.382, 0.9892], ["Ta", 0.2775, 0.9126, 0.5156], ["Ta", 0.6918, 0.9513, 0.8511], ["O", 0.8103, 0.8653, 0.8146], ["O", 0.4461, 0.2512, 0.9606], ["O", 0.152, 0.7964, 0.7099], ["O", 0.398, 0.8733, 0.5601], ["Ta", 0.867, 0.0983, 0.5173], ["Ta", 0.3027, 0.7016, 0.8665], ["O", 0.499, 0.2234, 0.5231], ["Ta", 0.9236, 0.1352, 0.911], ["O", 0.4881, 0.5022, 0.9635], ["O", 0.7402, 0.3771, 0.838], ["Ta", 0.497, 0.3216, 0.7063], ["O", 0.9339, 0.7682, 0.962], ["O", 0.0072, 0.9605, 0.906], ["Ta", 0.8993, 0.3627, 0.7475], ["O", 0.5314, 0.5434, 0.8035], ["O", 0.0099, 0.5462, 0.4728], ["Ta", 0.3004, 0.4857, 0.4902], ["O", 0.2715, 0.4379, 0.8224], ["O", 0.256, 0.4496, 0.9607], ["O", 0.2754, 0.5827, 0.7057], ["O", 0.217, 0.0548, 0.7291], ["O", 0.8164, 0.7286, 0.4746], ["O", 0.4844, 0.7358, 0.731], ["Ta", 0.3376, 0.4608, 0.5891], ["Al", 0.6068, 0.1336, 0.4988], ["O", 0.2239, 0.0254, 0.9482], ["O", 0.3264, 0.5747, 0.5406], ["O", 0.1982, 0.4352, 0.6201], ["O", 0.707, 0.0653, 0.5356], ["O", 0.6784, 0.603, 0.8698], ["O", 0.0613, 0.3788, 0.8529], ["O", 0.5681, 0.8496, 0.8248], ["Al", 0.4268, 0.4129, 0.8037], ["O", 0.0379, 0.454, 0.7637], ["O", 0.9509, 0.3782, 0.6043], ["O", 0.4085, 0.5838, 0.6243], ["Al", 0.9027, 0.625, 0.5062], ["O", 0.9419, 0.7093, 0.7411], ["Ta", 0.211, 0.2819, 0.8558], ["O", 0.5752, 0.8618, 0.6311], ["O", 0.9412, 0.0082, 0.5608], ["O", 0.3182, 0.341, 0.8937], ["O", 0.1186, 0.6292, 0.9866], ["O", 0.4812, 0.084, 0.6066], ["O", 0.8332, 0.5135, 0.5355], ["O", 0.2788, 0.8504, 0.8927], ["O", 0.3799, 0.2207, 0.6819], ["O", 0.6272, 0.6223, 0.4405], ["O", 0.403, 0.3729, 0.752], ["Ta", 0.5247, 0.7153, 0.7876], ["Ta", 0.8331, 0.8323, 0.7566], ["Al", 0.5553, 0.1527, 0.7868], ["O", 0.6908, 0.0669, 0.7959], ["O", 0.7168, 0.3053, 0.577], ["O", 0.0005, 0.2053, 0.9585], ["Ta", 0.1043, 0.6404, 0.7258], ["O", 0.7343, 0.1937, 0.4696], ["Al", 0.2046, 0.8572, 0.6634], ["O", 0.5618, 0.3937, 0.9009], ["O", 0.1269, 0.2304, 0.6639], ["O", 0.2076, 0.2182, 0.7972], ["O", 0.1225, 0.1356, 0.4385], ["O", 0.8541, 0.0728, 0.8532], ["O", 0.4248, 0.0574, 0.7858], ["Ta", 0.7271, 0.9253, 0.6485], ["O", 0.7092, 0.0851, 0.6342], ["O", 0.8497, 0.8542, 0.6177], ["Ta", 0.5982, 0.2326, 0.6082], ["O", 0.0958, 0.8134, 0.6271], ["O", 0.3747, 0.8644, 0.4514], ["O", 0.2852, 0.3045, 0.4647], ["O", 0.5312, 0.0253, 0.4701], ["Al", 0.2447, 0.1346, 0.681], ["O", 0.732, 0.5445, 0.9574], ["Ta", 0.2543, 0.0584, 0.7866], ["O", 0.6346, 0.1282, 0.9856], ["Ta", 0.5876, 0.5857, 0.9273], ["O", 0.5565, 0.737, 0.9548], ["O", 0.9128, 0.332, 0.6907], ["O", 0.7907, 0.2452, 0.9074], ["O", 0.6084, 0.0962, 0.8732], ["O", 0.4261, 0.618, 0.8915], ["O", 0.7531, 0.8643, 0.8966], ["Al", 0.3908, 0.387, 0.9408], ["O", 0.4578, 0.4831, 0.4694], ["O", 0.1844, 0.8108, 0.4805], ["O", 0.5184, 0.2803, 0.8223], ["O", 0.3622, 0.7293, 0.8125], ["O", 0.9402, 0.0161, 0.4705], ["O", 0.1561, 0.9122, 0.5551], ["Ta", 0.6437, 0.2745, 0.8731], ["O", 0.282, 0.0794, 0.5074], ["Ta", 0.0857, 0.5248, 0.8223], ["Ta", 0.0469, 0.3784, 0.6506], ["O", 0.7677, 0.4601, 0.7621], ["O", 0.2823, 0.3544, 0.5389], ["O", 0.5956, 0.222, 0.7391], ["O", 0.7033, 0.6911, 0.7794], ["O", 0.8755, 0.3697, 0.4401], ["O", 0.6215, 0.3014, 0.6593], ["O", 0.1587, 0.6386, 0.7818], ["O", 0.0809, 0.1656, 0.8821], ["O", 0.9197, 0.9786, 0.758], ["Ta", 0.4173, 0.6336, 0.6826], ["O", 0.1669, 0.9576, 0.8252], ["O", 0.3563, 0.7976, 0.6557], ["O", 0.9149, 0.5757, 0.8263], ["O", 0.7409, 0.8801, 0.7065], ["O", 0.2949, 0.1158, 0.8651], ["O", 0.92, 0.253, 0.5292], ["Ta", 0.185, 0.0029, 0.8896], ["O", 0.3805, 0.8778, 0.9834], ["O", 0.9029, 0.2229, 0.7791], ["O", 0.1473, 0.6265, 0.8669], ["O", 0.52, 0.5014, 0.694], ["O", 0.2442, 0.6099, 0.456], ["O", 0.4571, 0.3417, 0.5997], ["Al", 0.345, 0.2258, 0.5119], ["Ta", 0.0009, 0.8522, 0.5799], ["Ta", 0.4191, 0.93, 0.6147], ["O", 0.2694, 0.003, 0.6463], ["Al", 0.8547, 0.3765, 0.5588], ["O", 0.9733, 0.7253, 0.5448], ["Ta", 0.7447, 0.5447, 0.8196], ["Al", 0.882, 0.8774, 0.9293]]}, "definitions": "The barrier for holes is the channel's valence edge less the insulator's, and that for electrons is the insulator's conduction edge less the channel's. By our own rule, the glass's valence edge passes over one filled level for every 20 anions, which in oxides usually puts it 0.2 to 0.7 eV under the highest, and with nitrogen can put it further. Its conduction edge passes over up to as many empty levels that are spread over fewer than ten atoms.", "run_times": ["r²SCAN and HSE06 on the channel's crystal in our DFT code (8 atoms): 26 s on 16 vCPUs (Intel Xeon).", "melt, quench and vibrations of the glass with PET-MAD, 6 runs (96 atoms): 1,826 to 2,094 s each on 4 vCPUs (AMD EPYC).", "r²SCAN relaxation of the glass in our DFT code, 6 runs (96 atoms): 164 to 780 s each on 16 vCPUs (AMD EPYC).", "levels of the glass in our DFT code, once with HSE06 and twice with dielectric-dependent PBE0, 6 runs (96 atoms): 174 to 640 s each on 16 vCPUs (AMD EPYC, Intel Xeon).", "melt and quench of the insulator on the channel with PET-MAD, 10 runs (219 atoms): 446 to 1,293 s each on 16 vCPUs (AMD EPYC, Intel Xeon).", "r²SCAN relaxation of the stack in our DFT code, 10 runs (219 atoms): 100 to 221 s each on 16 vCPUs (AMD EPYC, Intel Xeon)."]}